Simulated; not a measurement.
{"formula": "NiFeGaO4", "space_group": "Imma", "property": "phonon spectrum", "method": {"name": "harmonic phonons by finite displacements in r²SCAN+U", "program": "The DFT code for the forces and phonopy 4.13 for the interpolation, with our own scripts for the force constants and sums", "known_error": "In our tests of r²SCAN on magnetic insulators, mostly with a U, the highest optical frequency at Γ, without any longitudinal shift, was typically 1% from the measured one and at worst 35% (17 crystals), and the entropy, which lacks the spins' part, up to 22% too low (4)."}, "notes": ["The force constants are from frozen waves at 5 distinct wavevectors, on a superlattice that is at least 11 Å across.", "The LO–TO splitting is from Born charges and ε∞ found by perturbation theory with PBEsol+U, on the crystal as relaxed in PBEsol+U, with a U of 3.5 eV on Fe and 6.2 eV on Ni, so the longitudinal modes and the highest frequency are less sure than the rest.", "The sums over the modes are given whether or not the crystal survives to each temperature, and leave out anharmonicity, thermal expansion and the spins' part.", "The forces are those of its calculated ferrimagnetic order at 0 K.", "An instability between the calculated wavevectors could be missed, as could a weak one to a uniform strain.", "The Debye temperature is that of a Debye spectrum with the same mean frequency, and can lie far from the usual one, which rests on the sound waves.", "The dispersion's lines are in the reciprocal axes of the conventional cell, and run from Γ up to the wave that doubles the primitive cell. A point with * is interpolated, which is least sure for the lowest branches, and can make a real mode imaginary. At ζ = 0 the longitudinal modes have their shift for that direction.", "Wavevectors q are in the reciprocal axes of the conventional cell.", "The remaining notes are on the crystal's structure and ground state.", "In our tests on oxides, the gap in r²SCAN with a U missed measured ones by 0.5 eV on average, and was about as often too wide as too narrow.", "r²SCAN+U can choose the wrong magnetic order, or give one to a crystal that really has none."], "values": {"has_imaginary_modes": false, "highest_frequency_cm-1": 717, "optical_frequencies_at_gamma_cm-1": [149, 151, 160, 187, 197, 198, 210, 219, 219, 230, 233, 324, 329, 333, 338, 343, 343, 344, 352, 368, 380, 386, 395, 407, 415, 437, 453, 485, 501, 510, 514, 524, 551, 562, 579, 587, 611, 697, 715], "frequencies_at_zone_boundary_cm-1": {"q = (1/2, 0, 1/2)": [98, 101, 137, 141, 144, 177, 194, 197, 198, 213, 233, 249, 259, 270, 275, 307, 318, 336, 344, 347, 368, 376, 384, 386, 391, 401, 422, 426, 454, 488, 494, 496, 505, 506, 538, 561, 582, 609, 627, 628, 702, 715], "q = (0, 1/2, 1/2)": [103, 108, 121, 126, 149, 185, 194, 194, 219, 232, 236, 251, 254, 265, 279, 306, 307, 328, 340, 342, 370, 372, 388, 390, 402, 415, 418, 448, 450, 457, 481, 490, 498, 522, 535, 540, 564, 582, 653, 664, 698, 714], "q = (0, 0, 1)": [128, 130, 135, 145, 175, 184, 194, 201, 220, 220, 229, 244, 245, 257, 298, 303, 303, 310, 333, 338, 366, 378, 399, 409, 413, 419, 425, 444, 470, 474, 480, 487, 505, 506, 516, 532, 577, 609, 652, 659, 690, 706], "q = (1/2, 1/2, 0)": [133, 133, 135, 135, 190, 190, 202, 202, 206, 206, 235, 235, 246, 246, 299, 299, 308, 308, 344, 344, 376, 376, 398, 398, 408, 408, 446, 446, 474, 474, 482, 482, 502, 502, 540, 540, 570, 570, 666, 666, 694, 694]}, "dispersion_cm-1": {"(ζ, 0, 0)": {"ζ = 0": [0, 0, 0, 149, 151, 164, 187, 197, 203, 210, 219, 219, 230, 233, 324, 329, 333, 338, 343, 344, 345, 352, 368, 386, 395, 407, 413, 437, 446, 453, 485, 501, 510, 514, 551, 562, 579, 587, 611, 659, 697, 715], "ζ = 1/2*": [91, 116, 155, 156, 162, 167, 183, 184, 193, 209, 220, 238, 256, 280, 303, 306, 306, 338, 342, 359, 364, 369, 377, 382, 399, 407, 428, 431, 464, 466, 497, 501, 503, 505, 547, 554, 582, 605, 608, 665, 687, 712], "ζ = 1": [128, 130, 135, 145, 175, 184, 194, 201, 220, 220, 229, 244, 245, 257, 298, 303, 303, 310, 333, 338, 366, 378, 399, 409, 413, 419, 425, 444, 470, 474, 480, 487, 505, 506, 516, 532, 577, 609, 652, 659, 690, 706]}, "(0, ζ, 0)": {"ζ = 0": [0, 0, 0, 149, 154, 160, 187, 197, 198, 210, 219, 219, 230, 233, 324, 329, 333, 338, 343, 345, 346, 352, 368, 380, 395, 407, 415, 432, 453, 461, 485, 501, 510, 514, 524, 551, 562, 579, 611, 694, 697, 715], "ζ = 1/2*": [94, 121, 134, 153, 156, 186, 189, 200, 202, 208, 220, 244, 256, 286, 295, 302, 303, 330, 333, 356, 360, 369, 385, 392, 401, 402, 427, 451, 452, 472, 483, 487, 499, 520, 531, 540, 568, 569, 658, 680, 682, 710], "ζ = 1": [128, 130, 135, 145, 175, 184, 194, 201, 220, 220, 229, 244, 245, 257, 298, 303, 303, 310, 333, 338, 366, 378, 399, 409, 413, 419, 425, 444, 470, 474, 480, 487, 505, 506, 516, 532, 577, 609, 652, 659, 690, 706]}, "(0, 0, ζ)": {"ζ = 0": [0, 0, 0, 149, 151, 160, 187, 198, 199, 210, 219, 219, 230, 236, 324, 329, 333, 338, 343, 343, 346, 352, 368, 380, 386, 407, 415, 437, 453, 457, 485, 501, 510, 516, 524, 551, 579, 587, 611, 673, 708, 715], "ζ = 1/2*": [77, 80, 135, 150, 152, 161, 189, 189, 212, 213, 215, 219, 226, 275, 322, 324, 327, 329, 337, 345, 346, 366, 382, 385, 390, 410, 423, 435, 461, 463, 494, 498, 503, 506, 522, 544, 583, 610, 611, 669, 699, 716], "ζ = 1": [128, 130, 135, 145, 175, 184, 194, 201, 220, 220, 229, 244, 245, 257, 298, 303, 303, 310, 333, 338, 366, 378, 399, 409, 413, 419, 425, 444, 470, 474, 480, 487, 505, 506, 516, 532, 577, 609, 652, 659, 690, 706]}}, "density_of_states": {"bin_width_cm-1": 40, "percent_of_modes": [0, 1, 3, 8, 9, 8, 6, 6, 9, 9, 7, 7, 9, 5, 4, 2, 3, 5]}, "mean_frequency_cm-1": 371, "mean_frequency_by_element_cm-1": {"Ni": 248, "Fe": 271, "Ga": 233, "O": 462}, "debye_temperature_of_the_mean_frequency_K": 713, "widest_gap_cm-1": 0, "zero_point_energy_meV_per_atom": 69.1, "vibrational_free_energy_meV_per_atom": {"50 K": 69, "100 K": 68, "200 K": 61, "298 K": 48, "600 K": -30, "1000 K": -189}, "vibrational_entropy_J_per_K_mol_atoms": {"50 K": 0.5, "100 K": 3.0, "200 K": 10.1, "298 K": 16.8, "600 K": 31.7, "1000 K": 43.9}, "isochoric_heat_capacity_J_per_K_mol_atoms": {"50 K": 1.6, "100 K": 6.3, "200 K": 14.5, "298 K": 18.9, "600 K": 23.1, "1000 K": 24.3}, "isochoric_specific_heat_at_298_K_J_per_g_K": 0.532, "mean_on_site_force_constant_N_per_m": {"Ni": 245, "Fe": 304, "Ga": 266, "O": 219}, "rms_displacement_along_one_axis_at_298_K_Å": {"Ni": 0.062, "Fe": 0.061, "Ga": 0.061, "O": 0.069}, "rms_displacement_along_one_axis_at_0_K_Å": {"Ni": 0.037, "Fe": 0.037, "Ga": 0.036, "O": 0.051}, "rms_displacement_by_axis_at_298_K_Å": {"Ni": {"a": 0.061, "b": 0.063, "c": 0.061}, "Fe": {"a": 0.062, "b": 0.062, "c": 0.061}, "Ga": {"a": 0.066, "b": 0.058, "c": 0.061}, "O": {"a": 0.07, "b": 0.068, "c": 0.068}}}, "structure": {"cell": {"a": 5.858, "b": 5.9, "c": 8.32}, "sites": [["Ni", "4c", 0.25, 0.25, 0.25], ["Fe", "4e", 0, 0.25, 0.6309], ["Ga", "4a", 0, 0, 0], ["O", "8h", 0, 0.009, 0.2369], ["O", "8i", 0.231, 0.25, 0.0034]], "relaxed_in": "r²SCAN+U (U = 2.4 eV on Ni and 2.5 eV on Fe)", "starting_structure": "a calculated one from the Materials Project"}, "ground_state": {"method": "r²SCAN+U", "program": "dft", "energy_above_hull_meV_per_atom": 18, "magnetic_order": "ferrimagnetic"}, "notes_on_the_results": {"notes": ["The optical frequencies at Γ are without the shift of the longitudinal modes, which takes none above the highest.", "The zone's boundary is listed only where a wave doubles the cell. The softest mode there has 44% of its kinetic energy on Ga, 23% on O, 17% on Ni and 16% on Fe.", "The spectrum has no gap wider than 6 cm⁻¹."]}, "run_times": {"this_property": ["r²SCAN+U single point (14 atoms, 6×6×6 k-mesh, spin-polarised): 32 s on 4 vCPUs (AMD EPYC).", "r²SCAN+U single point, 64 runs (spin-polarised): from 26 s (14 atoms, 6×6×6 k-mesh) to 2.0 min (28 atoms, 108 k-points) on 16 vCPUs, summing to 57 min.", "PBEsol+U single point, 2 runs (14 atoms, spin-polarised): 6 s (4×4×4 k-mesh) and 22 s (300 k-points) on 4 vCPUs (AMD EPYC).", "PBEsol+U relaxation (14 atoms, 4×4×4 k-mesh, spin-polarised, 5 steps): 15 s on 4 vCPUs (AMD EPYC).", "PBEsol+U single point with band energies (14 atoms, 300 k-points, bands at 94 k-points, spin-polarised): 22 s on 16 vCPUs (Intel Xeon).", "PBEsol+U single point with band energies, 2 runs (14 atoms, 300 k-points, bands at 15 k-points, spin-polarised): 16 to 24 s each on 4 vCPUs (AMD EPYC).", "PBEsol+U DFPT permittivity and Born charges with their ground state (14 atoms, 5×5×5 k-mesh, further k-points of its own for the field's response, spin-polarised): 47 s on 16 vCPUs (Intel Xeon).", "phonopy, phonon spectrum and thermal properties from given force constants (14 atoms): 17 s on 4 vCPUs (Intel Xeon).", "phonopy, phonon density of states from given force constants (14 atoms): 9 s on 4 vCPUs (Intel Xeon).", "phonopy, phonon dispersion from given force constants (14 atoms): 2 s on 4 vCPUs (Intel Xeon).", "Together these used 16 vCPU-hours."]}}